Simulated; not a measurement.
{"formula": "CaLaPd2Pt6B2", "space_group": "P6/mmm", "property": "optical response and colour of a metal", "method": {"name": "r²SCAN", "program": "dft", "known_error": "In our tests on 21 metals, its reflectance near 633 nm missed the measured one by 4 percentage points in the median, but by 19 to 28 in copper, TiN and AuAl₂, and in an earlier test by 38 in VN."}, "notes": ["The spectrum is that of independent particles, without local fields or spin–orbit coupling. The free electrons' damping isn't calculated, but taken as 0.1 eV. The transitions between bands are smeared by 0.1 eV, and their lifetimes, which would smooth peaks and dips, are left out.", "A reflectance is a flat surface's at normal incidence, and the colour is that of its mirror reflection in daylight. They and ε are means over polarisations. The film is free-standing and has that mean ε, and the sunlight is AM1.5G. The sphere is far smaller than the wavelength, and a value for a range is a mean over photon energy.", "r²SCAN misplaces the f levels of La, so the transitions from or to them are unreliable.", "The lowest plasmon is taken as the first energy at which ε₁ rises through zero with an ε₂ under 2, or under 5 if that zero is sharp. The strongest peak of energy loss can lie far higher. Over 8 eV ε₁ often grazes zero, so the plasmon can be many eV wide, and another zero could have counted. Its energy hasn't been tested against measurement."], "structure": {"cell": {"a": 5.461, "c": 7.591}, "sites": [["Ca", "1a", 0, 0, 0], ["La", "1b", 0, 0, 0.5], ["Pd", "2d", "1/3", "2/3", 0.5], ["Pt", "6i", 0.5, 0, 0.1977], ["B", "2c", "1/3", "2/3", 0]], "relaxed_in": "r²SCAN", "starting_structure": "a calculated one from the Open Quantum Materials Database"}, "values": {"unscreened_plasma_energy_of_free_electrons_eV": 3.67, "least_unscreened_plasma_energy_over_polarisations_eV": 3.11, "polarisation_of_plasmon_and_onset": "along c", "lowest_plasmon_eV": 20.8, "interband_onset_eV": null, "reflectance_percent": {"450 nm": 55, "550 nm": 58, "633 nm": 58, "650 nm": 58}, "permittivity_at_633_nm": {"ε1": -1.6, "ε2": 23}, "interband_ε2": {"0.5 eV": 53, "0.75 eV": 51, "1 eV": 37, "1.25 eV": 39, "1.5 eV": 32, "2 eV": 22, "3 eV": 16, "5 eV": 6.3}, "plasmonic_quality_−ε1/ε2_at_633_nm": 0.07, "colour_CIELAB": {"L*": 80, "a*": 0, "b*": 2, "C*": 2}, "sunlight_absorbed_by_an_opaque_piece_percent": 40, "daylight_through_a_10_nm_film_percent": 22, "width_of_hyperbolic_range_eV": 0.0, "absorption_of_a_small_sphere_in_water_um2_per_um3": {"400 to 700 nm": 15, "700 to 1350 nm": 4.1}, "mean_interband_ε2_from_800_to_2500_nm": 42}, "ground_state": {"method": "r²SCAN", "program": "dft", "energy_above_hull_meV_per_atom": 0, "magnetic_order": "none"}, "notes_on_the_results": {"notes": ["The free electrons' plasma energy is 3.67 eV (3.1 across c and 4.6 along c). The plasmon is given for light polarised along c, where the crystal conducts best. That polarisation's ε₁ first rises through zero at 4.86 eV, but with an ε₂ of 5.2 that is too damped to count as a plasmon. The lowest zero that is sharp, or has little loss, is the plasmon at 20.80 eV.", "Up to 8 eV, the mean ε₂ of the transitions between bands has a local peak of 55 at 0.5 eV. For light polarised along c, the ε₂ of the transitions between bands is already over 1 at 0.3 eV, the lowest energy that is looked at, so no onset is given. A clear window, in which it stays under 1 just above the plasmon, is looked for only where the plasmon lies under 5 eV.", "At 633 nm, by axis, ε is 2.3 + 24i across c and −9.4 + 19i along c. Depending on the polarisation, it reflects 55% across c and 64% along c, a contrast of 9 points.", "The absorption of a small sphere of it in water has no strong, clear peak between 0.5 and 5 eV, but rises to 68 μm² per μm³ by 5 eV. The sphere's plasmon needs ε₁ near −3.5 and a small ε₂.", "From 0.44 eV to 2.11 eV, ε₁ is negative for one polarisation and positive for another, and that is the widest of several such stretches. But to count as hyperbolic it has to be larger in size than ε₂ in both, and no such range is 0.05 eV wide. Within that stretch it comes nearest at 0.75 eV, where ε is 22 + 39i across c and −47 + 84i along c."]}, "run_times": {"this_property": ["r²SCAN single point with independent-particle optics (12 atoms, 384 k-points, 203 bands, k·p interpolation between the k-points): 2.0 min on 4 vCPUs (AMD EPYC)."]}}